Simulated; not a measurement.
{"formula": "BaPd2SnSe4", "space_group": "I-42m", "property": "electric field gradients and quadrupole couplings", "method": {"name": "r²SCAN+rVV10", "program": "dft", "known_error": "In our tests on 74 crystals, 83 quadrupole couplings of various elements lay typically 10% from the measured ones, and within 25% four times in five, though small ones can be far off."}, "notes": ["The gradients are for atoms at rest. Vzz is the tensor's principal value of largest size. A coupling is the size of eQVzz/h, for the isotope's tabulated quadrupole moment Q (Stone, IAEA, INDC(NDS)-0833, 2021).", "Spin–orbit coupling is left out, which can move the gradients at and beside Sn. In our tests it moved some heavy elements' by next to nothing, and Bi's in Bi₂Se₃ by over half."], "caution": "Some of these results are doubtful; see the notes after them.", "values": {"sites": {"Ba": {"Vzz_1e21_V_per_m2": -3.13, "asymmetry": 0.0, "Vzz_axis": "along c", "isotope": "137Ba", "quadrupole_coupling_size_MHz": 17.9, "highest_NQR_line_MHz": 8.93}, "Pd": {"Vzz_1e21_V_per_m2": null}, "Sn": {"Vzz_1e21_V_per_m2": -2.29, "asymmetry": 0.0}, "Se": {"Vzz_1e21_V_per_m2": -31.4, "asymmetry": 0.44}}}, "structure": {"cell": {"a": 6.985, "c": 8.361}, "sites": [["Ba", "2a", 0, 0, 0], ["Pd", "4d", 0, 0.5, 0.25], ["Sn", "2b", 0, 0, 0.5], ["Se", "8i", 0.2075, 0.2075, 0.3093]], "relaxed_in": "r²SCAN+rVV10", "starting_structure": "a calculated one from the Alexandria database"}, "ground_state": {"method": "r²SCAN+rVV10", "program": "dft", "energy_above_hull_meV_per_atom": 113, "magnetic_order": "none"}, "notes_on_the_results": {"notes": ["In 10²¹ V/m², Vzz comes out as −2.15 (asymmetry 0.00) at Pd. That isn't given as a value, since it's what is left of large parts that cancel, on which our codes have disagreed.", "At Sn and Se, a coarser mesh of k-points may change the gradient by up to a quarter, or by 0.04 × 10²¹ V/m² where it is small."]}, "run_times": {"this_property": ["r²SCAN+rVV10 single point with electric field gradients, 2 runs (8 atoms): 11 s (10×10×10 k-mesh) and 31 s (2,000 k-points) on 16 vCPUs."]}}